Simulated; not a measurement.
{"film": "amorphous In–Ga–Zn oxide (In:Ga:Zn = 1:3:6)", "defect": "one H in an oxygen vacancy", "method": "Plane-wave PAW DFT in VASP 6.6.1, with the potentials In_d, Ga_d_GW, Zn, O and H, at 450 eV, in a periodic amorphous cell of about 72 metal atoms, made self-consistent at the one k-point (¼, ¼, ¼). Each run begins with a rough one in PBEsol, which in a charged cell gives a BRMIX warning, as it starts from neutral atoms. Every run is a single point at a structure that r²SCAN relaxed in our DFT code, in a cell that a learned potential had quenched. A defect's structure is a minimum from a search about one site. It needn't be the lowest there, nor its charge the stable one. The cell has one defect for about 100 O, and a uniform background cancels any charge. Its O are matched to the perfect film's by the least movement, which also names any vacant site, and a distance from the defect is from the nearest of that site and its H. r²SCAN and LAK are meta-GGAs, and HSE06 is a screened hybrid. A quadrupole coupling, as NMR sees it, is C_Q = eQV_zz/h, where V_zz is the largest principal value in size of the electric field gradient at the nucleus, with the atoms at rest and no spin. η is that tensor's asymmetry, from 0 to 1, and near 1 the sign of C_Q means little. Q is 2.85783 for ²H, −25.58 for ¹⁷O, 772 for ¹¹⁵In, 107 for ⁷¹Ga and 122 for ⁶⁷Zn, in mb (Pyykkö, Mol. Phys. 116, 1328, 2018), the last good to 8%. The cores are frozen, so their polarisation is left out. The atoms described are any H, any hydroxyl's O, the nearest metal to any H on metal and, where electrons are trapped, the nearby metal or pair of metals whose spheres gain most s electrons in r²SCAN. Beside an H, those must also match the metals that hold the electrons in our DFT code. If that leaves no O or no metal, the most changed one is added, which is that within 4 Å whose 1s level the defect moves most, up or down. In, Ga and Zn count as bonded to O within 2.65, 2.35 and 2.5 Å, and to H within 2.45, 2.2 and 2.25, and H to O within 1.3.", "film's_making": "The film is modelled by 8 cubic, periodic and stoichiometric cells of 154 atoms, with no surface and no hydrogen of their own. A learned potential cooled each from a melt, at 10 K/ps from 1,900 to 700 K, at no pressure. r²SCAN relaxed the cells to zero pressure, though a cube keeps a shear stress of about 1 GPa, and aged them: it put a vacancy (neutral, and +2) or a proton at each O, or a hydride beside each metal atom, relaxed, undid that and relaxed again, and kept any form that was over 0.04 eV lower with no O–O or metal–metal bond. A wider search can still find lower ones. A sputtered or ALD film isn't made so, and its structure may differ.", "known_errors": "Against PySCF's r²SCAN with all electrons in 11 small molecules, the gradients at In, Ga and Zn were on average 10 to 12% too small with the usual potentials, and 2 to 4% with semicore ones, which free the next s and p shells. With either they were about 4% too small at O, and 3% too large at H. In four cells of amorphous InGaZnO₄, semicore potentials raised In's by 10%, Ga's by 9% and Zn's by 4%. No value here is corrected for that. In five defects' cells with the usual potentials, a cutoff of 600 eV or four k-points moved an element's in r²SCAN by under 1% on average. No larger cell was tried, and no second code has repeated a film.", "lab_check": "Against seven measured couplings of Zn, Ga and O in crystalline oxides and hydroxides, r²SCAN's median miss was 20%, which misses our bar of 15%, LAK's 20% and HSE06's 18%. r²SCAN's were 20 to 26% too small at three Ga, 43% at the one Zn, and up to 17% too large at three O. With semicore potentials, which we tried afterwards, its median miss was 18%. We found none at In or H, or in a film.", "series": "Quadrupole couplings: single H atoms in oxygen vacancies in amorphous In–Ga–Zn oxide (In:Ga:Zn = 1:3:6)", "cell": {"name": "cell 6, site 96", "atoms_with_no_defect": "In7 Ga21 Zn42 O84", "side_Å": 12.43, "film's_density_g/cm³": 5.44}, "charge": "+1", "hydrogen_is": "H on metal", "metals_about_the_vacant_site_in_the_perfect_film": "In3Zn", "atoms_within_4_Å_of_the_defect_or_described_below,_by_their_numbers_in_this_cell,_xyz_in_Å": "the vacant site: -0.37 -0.06 -0.36; H 153: 0.00 0.00 0.00; In 6: 0.67 -1.15 1.30; In 4: 1.82 1.10 -0.90; In 1: -0.68 0.60 -2.71; Zn 60: -2.81 0.27 -0.14; O 100: 2.53 -0.32 0.56; O 93: 0.03 2.36 -1.47; O 145: -1.95 1.63 1.05; O 126: -1.05 -2.38 1.06; O 101: 1.34 0.02 -2.58; O 79: -1.24 -1.59 -2.74; In 0: -1.24 -2.88 -0.96; O 106: -2.72 0.74 -2.22; O 103: -3.05 -1.64 -0.67; Zn 30: -1.10 3.08 0.02; O 134: 0.23 -0.52 3.26; In 5: -1.21 0.99 2.93; O 121: 0.70 2.03 2.80; O 94: 2.53 2.58 0.65; Ga 18: -3.19 -1.14 -2.47; O 77: 0.82 -3.59 -1.00; O 146: 1.39 -3.16 1.86", "nuclei": [{"nucleus": "²H of atom 153", "is": "an H on metal", "neighbours_(and_how_many_O_each_metal_has)": "In at 1.86 Å (4 O), In at 2.30 Å (5 O); nearest O at 2.61 and 2.75 Å", "C_Q_MHz": {"r²SCAN": 0.037, "LAK": 0.038, "HSE06": 0.038}, "η": {"r²SCAN": 0.43, "LAK": 0.44, "HSE06": 0.44}}, {"nucleus": "¹⁷O of atom 106", "is": "the most changed O within 4 Å", "neighbours_(and_how_many_O_each_metal_has)": "Ga at 1.95 Å (5 O), In at 2.10 Å (5 O), Zn at 2.13 Å (4 O), Zn at 2.13 Å (4 O)", "from_the_defect_Å": 3.1, "in_the_perfect_film": "Ga at 1.92 Å (5 O), Zn at 2.06 Å (4 O), In at 2.12 Å (6 O), Zn at 2.25 Å (5 O)", "moved_from_there_Å": 0.07, "in_the_perfect_film_in_r²SCAN": {"C_Q_MHz": -2.42, "η": 0.98}, "C_Q_MHz": {"r²SCAN": -2.15, "LAK": -1.94, "HSE06": -2.28}, "η": {"r²SCAN": 0.23, "LAK": 0.24, "HSE06": 0.2}}, {"nucleus": "¹¹⁵In of atom 6", "is": "the nearest metal to an H on metal", "neighbours": "O at 2.10, 2.13, 2.17 and 2.20 Å; H at 1.87 Å; nearest metal Ga at 3.24 Å", "from_the_defect_Å": 1.86, "in_the_perfect_film": "O at 2.12, 2.12, 2.12, 2.16 and 2.23 Å; nearest metal Ga at 3.24 Å", "moved_from_there_Å": 0.16, "in_the_perfect_film_in_r²SCAN": {"C_Q_MHz": 190, "η": 0.28}, "C_Q_MHz": {"r²SCAN": 175, "LAK": 174, "HSE06": 183}, "η": {"r²SCAN": 0.8, "LAK": 0.79, "HSE06": 0.82}}], "other_atoms_within_4_Å": {"columns": "the atom (and its neighbours), its distance from the defect in Å, C_Q in MHz in the perfect film in r²SCAN, the same here in r²SCAN, LAK and HSE06, and η here in r²SCAN", "rows": ["In 4 (5 O and 1 H, was 6 O) 2.30 -125 188 186 198 0.92", "In 1 (5 O, was 6 O) 2.46 187 -210 -209 -224 0.86", "Zn 60 (4 O, was 5 O) 2.47 28.2 21.1 21.4 21.6 0.69", "O 100 (In2Zn2) 2.61 3.18 2.61 2.46 2.80 0.84", "O 93 (In2Zn2) 2.69 -1.68 -1.69 -1.54 -1.82 0.38", "O 145 (InZn3) 2.70 -2.87 -2.32 -2.21 -2.46 0.75", "O 126 (In2Zn2) 2.80 2.65 2.84 2.70 2.96 0.27", "O 101 (In2Zn2) 2.81 3.38 3.67 3.33 3.92 0.32", "O 79 (In2GaZn) 2.96 2.53 1.95 1.82 2.05 0.20", "In 0 (5 O) 3.01 150 -184 -182 -196 0.65", "O 103 (InGaZn2) 3.12 1.44 1.85 1.88 1.77 0.14", "Zn 30 (4 O) 3.25 24.2 20.6 21.1 21.0 0.45", "O 134 (In2Zn2) 3.31 -2.77 -2.67 -2.60 -2.74 0.73", "In 5 (5 O) 3.32 -150 -141 -141 -150 0.13", "O 121 (InGaZn) 3.53 4.77 4.92 4.57 5.12 0.76", "O 94 (InGa2Zn) 3.68 -1.69 1.81 1.71 1.94 0.98", "Ga 18 (5 O) 3.68 -22.4 -25.4 -25.6 -26.5 0.04", "O 77 (InGaZn) 3.78 4.78 4.55 4.20 4.77 0.86", "O 146 (InGa2Zn) 3.92 -1.62 -1.49 -1.42 -1.54 0.74"]}, "run_times": ["r²SCAN ground state, with core levels and field gradients, in VASP, 2 runs (154 atoms): 408 to 434 s each on 16 vCPUs (AMD EPYC, Intel Xeon).", "LAK ground state, with core levels and field gradients, in VASP (154 atoms): 578 s on 16 vCPUs (AMD EPYC).", "HSE06 ground state, with core levels and field gradients, in VASP (154 atoms): 2,618 s on 16 vCPUs (AMD EPYC)."]}